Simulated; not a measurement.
{"formula": "InCr3VTe8", "space_group": "R3m", "property": "band gap", "method": {"name": "HSE06, without phonons or spin–orbit coupling", "program": "dft", "known_error": "In our tests HSE06 left no gap in two magnets that are measured to have one of about 1 eV or more."}, "notes": ["The calculation keeps the crystal's symmetry, so it could miss a gap that needs orbitals or charges to order, or atoms to pair.", "The remaining notes are on the crystal's structure and ground state.", "r²SCAN+rVV10 can give a metal moments that are too large, or that the real one lacks, and can choose the wrong order."], "caution": "The crystal's structure or ground state is in some doubt; see the notes after the results.", "values": {"band_gap_eV": 0.0}, "structure": {"cell": {"a": 8.056, "c": 19.456}, "sites": [["In", "3a", 0, 0, 0], ["Cr", "9b", 0.1568, 0.8432, 0.4574], ["V", "3a", 0, 0, 0.6044], ["Te", "3a", 0, 0, 0.3756], ["Te", "3a", 0, 0, 0.8585], ["Te", "9b", 0.1447, 0.8553, 0.7078], ["Te", "9b", 0.1675, 0.8325, 0.2014]], "relaxed_in": "r²SCAN+rVV10", "starting_structure": "a calculated one, made by putting other elements into a structure from the Materials Project or the Crystallography Open Database and relaxing it with the learned potential PET-OMat"}, "ground_state": {"method": "r²SCAN+rVV10", "program": "dft", "energy_above_hull_meV_per_atom": 33, "band_gap_eV": 0.0, "band_gap_with_spin_orbit_eV": 0.0, "magnetic_order": "ferromagnetic"}, "notes_on_the_results": {"notes": ["It isn't counted as a half-metal in HSE06: the minority spin has a gap of 0.11 eV, but the Fermi level lies at or beyond its lower edge.", "The remaining notes are on the crystal's structure and ground state.", "The V ions lie on a symmetry axis and, by a rough count from the net moment, may have their d level partly filled, and no run started from a Jahn–Teller distortion that alternates from ion to ion. So r²SCAN+rVV10 could have missed a gap that needs such a distortion, or an order of the orbitals or charges."]}, "run_times": {"this_property": ["HSE06 single point with band energies (13 atoms, 50 k-points, bands at 7 k-points, spin-polarised): 24 min on 16 vCPUs (AMD EPYC).", "HSE06 single point with band energies (13 atoms, 50 k-points, bands at 7 k-points, spin-polarised): 13 min on 32 vCPUs (AMD EPYC).", "PBEsol+U single point, 6 runs (13 atoms, 2×2×2 k-mesh, spin-polarised): 11 to 23 s each on 4 vCPUs (AMD EPYC), summing to 1.8 min.", "PBEsol+U search for the lowest filling of the orbitals (13 atoms, 2×2×2 k-mesh, spin-polarised, light settings): 50 s on 4 vCPUs (AMD EPYC).", "Together these used 14 vCPU-hours."]}}